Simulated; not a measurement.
{"formula": "MnAu8", "space_group": "I4/mmm", "property": "magnetic moments under pressure", "method": {"name": "r²SCAN, from cells of slightly less and more volume with the shape and atoms relaxed, at 0 K", "program": "dft", "known_error": "In our tests of r²SCAN on three strongly magnetic metals, the net moment's fall with pressure was within 12% of the measured one in two of them, but three times too small in YFe₂, and in 29 crystals whose d ln m/d ln V was 1 or more, another meta-GGA found no magnetic order in half, and typically differed by a factor of two in the rest."}, "notes": ["The values leave out spin–orbit coupling.", "The remaining notes are on the crystal's structure and ground state.", "r²SCAN can give a metal moments that are too large, or that the real one lacks, and can choose the wrong order."], "structure": {"cell": {"a": 8.718, "c": 4.103}, "sites": [["Mn", "2a", 0, 0, 0], ["Au", "8h", 0.3371, 0.3371, 0], ["Au", "8i", 0.3298, 0, 0]], "relaxed_in": "r²SCAN", "starting_structure": "a calculated one, made by putting other elements into a structure from the Materials Project or the Crystallography Open Database and relaxing it with the learned potential PET-OMat"}, "values": {"log_moment_slope_with_log_volume": 0.16, "hydrostatic_bulk_modulus_GPa": 147}, "ground_state": {"method": "r²SCAN", "program": "dft", "energy_above_hull_meV_per_atom": 11, "magnetic_order": "antiferromagnetic"}, "notes_on_the_results": {"notes": ["With 2% less and more volume (steps of 0.02 in ln V), and the shape and atoms relaxed, in the same magnetic order, the pressure changes by +3.10 and −2.76 GPa, which is a bulk modulus of 147 GPa. Each 1% of volume changes a by 0.33% and c by 0.34%.", "The integral of the spin density's size, which is 0.55 μB per atom, changes by −0.33% when squeezed and by +0.31% when stretched, so d ln m/d ln V is 0.16."]}, "run_times": {"this_property": ["r²SCAN relaxation in a fixed cell, 8 runs (18 atoms, 288 k-points, spin-polarised): from 26 s (1 step) to 56 s (3 steps) on 16 vCPUs (AMD EPYC), summing to 5.2 min."]}}